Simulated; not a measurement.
{"material": "Fd-3m LaNi₂(100) on P4₂/mnm MoO₂(001)", "family": "joints between two conductors", "design": {"substrate": "MoO2 P4_2/mnm", "film": "LaNi2", "fit": 1}, "method": "One abrupt interface between two stoichiometric slabs in vacuum, at 0 K, with the film strained to the substrate. Indices are on the axes of each space group's standard setting. Each crystal was relaxed beforehand in r²SCAN+rVV10 in VASP. The learned potential PET-MAD ranked its faces and endings, and with D3 chose the arrangement, and but for magnetic metals and some other magnets set the film's thinning and inner displacements and each slab's far face, which DFT holds as they are. r²SCAN+rVV10 in our DFT code (PAW, 480 eV, dipole correction) relaxed up to 6 Å on each side of the interface, and the same atoms of each slab alone, for up to three pairs of endings. The values are those of the pair with the highest work of separation less the cost of its two cuts, which is the potential's less what the bare slabs gain in DFT.", "check_against_measurements": {"summary": "The works were compared with published values for 30 pairs. The 6 pairs of solid elements, whose values rest on estimated surface energies, were 0.27 J/m² off (root mean square), but the 24 of a metal on a carbide, nitride or boride, mostly measured as liquid drops and then raised by 28% (the median by which the solid metals' calculated surface energies exceed their liquids' measured surface tensions), were 1.3 J/m² too high on average, and their differences hardly beat predicting none (1.15 against 1.26 J/m²). The work functions of 41 faces, nearly all of elements, were 0.31 eV off, and 0.11 eV too low on average. Works between other compounds, and the distance, are unchecked. About a fifth of the library was added after this comparison: most of its magnets, ordered alloys and semimetals, every crystal of over 24 atoms, and those with Pr, Nd or a noble gas.", "properties": {"work of separation": {"bar": "missed, with an error in a change of 1.18 J/m², against a bar of 0.45 and 1.44 for predicting no change", "least_change_taken_as_resolved": "1.45 J/m²"}, "contact potential": {"bar": "missed, with an error in a change of 0.41 eV, against a bar of 0.30 and 0.82 for predicting no change", "least_change_taken_as_resolved": "0.45 eV"}}}, "warnings": ["MoO₂ is taken to have no magnetic order, and so has no spin here, whether or not r²SCAN would give it a moment.", "Nothing tests how far the two crystals would react in time, or whether this interface could be grown. Other faces, endings or oxygen contents can give very different values."], "caution": "Some of these results are doubtful; see the notes after them.", "substrate": {"formula": "MoO2", "space_group": "P4_2/mnm", "lattice_lengths_A": [4.912, 4.912, 2.706], "face": "(001)", "cells_in_the_ending": 1, "outer_planes_before_relaxing": "MoO₂, MoO₂ at 1.4 Å, MoO₂ at 2.7 Å", "on_the_relaxed_bare_face": "each element's outermost atom lies at a depth of 0.0 Å for O and 0.2 Å for Mo", "bare_work_function_eV": 4.28}, "film": {"formula": "LaNi2", "space_group": "Fd-3m", "lattice_lengths_A": [7.277, 7.277, 7.277], "face": "(100)", "cells_in_the_ending": 1, "outer_planes_before_relaxing": "La, Ni at 0.9 Å, Ni₂ at 2.7 Å (the cut goes through a plane of Ni₂, and leaves it partly filled, with Ni)", "on_the_relaxed_bare_face": "each element's outermost atom lies at a depth of 0.0 Å for La and 0.6 Å for Ni", "note": "The lattice lengths are the unstrained crystal's, and the bare levels the strained film's.", "bare_work_function_eV": 2.79}, "fit": "1 cell of LaNi₂(100) on 1 of MoO₂(001), with [01-1] along [100], in 24.1 Å² and 48 atoms; the film is strained by −4.5% and −4.5% in the plane and +6.1% along its normal", "values": {"work_of_separation_J_per_m2": 2.91, "shortest_distance_across_A": 2.26, "contact_potential_eV": -1.49}, "standard_errors": {"work_of_separation_J_per_m2": 0.19, "contact_potential_eV": 0.25, "shortest_distance_across_A": 0.11}, "definitions": {"work_of_separation_J_per_m2": "The energy to part the interface into two relaxed slabs, with the film still strained.", "shortest_distance_across_A": "The shortest distance between an atom of the substrate and one of the film.", "contact_potential_eV": "The film's work function less the substrate's, on the bare faces that join.", "standard_errors": "Rough allowances for tied endings, a field in a slab, charge in r²SCAN's bands or a semimetal's gap on the k-mesh. They aren't statistical, and leave out the method's own error."}, "search": ["the learned potential PET-MAD, with D3's dispersion, relaxed 30 placings of 3 pairs of endings, and has a work of separation of 2.72 J/m² for this one", "MoO₂ ends, before relaxing and in one cell of its face, in MoO₂, MoO₂ at 1.4 Å, MoO₂ at 2.7 Å", "LaNi₂ ends, before relaxing and in one cell of its face, in La, Ni at 0.9 Å, Ni₂ at 2.7 Å (the cut goes through a plane of Ni₂, and leaves it partly filled, with Ni)"], "other_endings": ["in the same DFT with LaNi₂ ending in La, Ni₂ at 0.9 Å, La at 1.8 Å, Ni₂ at 2.7 Å, which ranks 0.21 J/m² behind: contact potential −1.96 eV and work of separation 2.62 J/m², with a bare work function of 2.32 eV for LaNi₂ and La–O nearest across (its joined cell's furthest atom, of Mo, moved 0.34 Å)", "in the same DFT with LaNi₂ ending in Ni₂, La at 0.9 Å, Ni₂ at 1.8 Å, La at 2.7 Å, which ranks 0.34 J/m² behind: contact potential −0.99 eV and work of separation 2.53 J/m², with a bare work function of 3.29 eV for LaNi₂ and Ni–O nearest across (its joined cell's furthest atom, of La, moved 0.87 Å)", "another pair of endings ties with the first, in this ranking or in the potential's alone, so its values could have come first"], "bonding": "shortest distance across 2.26 Å (Ni–Mo, the film's atom first); contacts within 1.17 times their covalent radii and 0.7 Å of both atoms' shortest: Ni–Mo 4.1 per nm² at 2.26 Å, La–O 8.3 per nm² at 2.27–2.34 Å", "structure": {"cell_A": [[4.912, 0.0, 0.0], [0.0, 4.912, 0.0], [0.0, 0.0, 40.32]], "symbols": "Mo O O Mo O O Mo O O Mo O O Mo O O Mo O O Mo O O Mo O O Mo O O La Ni Ni Ni La Ni Ni La Ni Ni La Ni Ni La Ni Ni La Ni Ni Ni La", "substrate_atoms": 27, "positions_from_the_learned_potential_A": [[4.91, 4.91, 7.17], [3.61, 3.61, 6.92], [1.31, 1.31, 6.93], [2.45, 2.45, 8.28], [3.82, 1.09, 8.33], [1.09, 3.82, 8.32], [0.0, 4.91, 9.62], [3.54, 3.53, 9.61], [1.38, 1.38, 9.61], [2.46, 2.45, 10.84], [3.85, 1.06, 11.02], [1.06, 3.85, 11.02], [0.0, 0.0, 12.43], [3.53, 3.53, 12.43], [1.38, 1.38, 12.43], [2.46, 2.46, 13.84], [3.83, 1.09, 13.75], [1.09, 3.83, 13.75], [0.0, 0.0, 14.98], [3.55, 3.56, 15.12], [1.37, 1.35, 15.12], [2.46, 2.46, 16.34], [3.88, 1.05, 16.55], [1.05, 3.86, 16.53], [4.91, 4.89, 17.77], [3.49, 3.49, 17.81], [1.45, 1.43, 17.83], [0.69, 2.23, 33.4], [3.16, 2.66, 32.89], [4.44, 2.42, 30.91], [1.88, 2.43, 30.91], [3.15, 4.9, 30.95], [0.71, 3.69, 29.17], [0.7, 1.13, 29.19], [3.16, 2.42, 28.41], [1.95, 4.87, 27.35], [4.37, 4.87, 27.35], [0.71, 2.41, 26.42], [3.15, 1.17, 25.44], [3.15, 3.65, 25.45], [0.7, 4.87, 24.45], [4.36, 2.41, 23.61], [1.96, 2.41, 23.59], [3.12, 4.83, 22.31], [0.71, 3.56, 21.78], [0.67, 1.26, 21.83], [0.12, 4.91, 20.01], [2.57, 2.35, 19.6]], "relaxed_positions_A": [[4.91, 4.91, 7.17], [3.61, 3.61, 6.92], [1.31, 1.31, 6.93], [2.45, 2.45, 8.28], [3.82, 1.09, 8.33], [1.09, 3.82, 8.32], [0.0, 4.91, 9.62], [3.54, 3.53, 9.61], [1.38, 1.38, 9.61], [2.46, 2.45, 10.84], [3.85, 1.06, 11.02], [1.06, 3.85, 11.02], [0.0, 0.0, 12.43], [3.53, 3.53, 12.43], [1.38, 1.38, 12.43], [2.46, 2.46, 13.83], [3.83, 1.08, 13.75], [1.09, 3.83, 13.75], [-0.0, 0.0, 14.97], [3.56, 3.55, 15.1], [1.35, 1.36, 15.09], [2.46, 2.45, 16.33], [3.86, 1.05, 16.53], [1.06, 3.86, 16.53], [4.9, 4.87, 17.78], [3.48, 3.5, 17.77], [1.42, 1.41, 17.76], [0.7, 2.23, 33.48], [3.18, 2.66, 32.97], [4.45, 2.42, 30.99], [1.89, 2.43, 30.99], [3.16, 4.9, 31.04], [0.72, 3.69, 29.26], [0.72, 1.13, 29.27], [3.17, 2.42, 28.49], [1.96, 4.87, 27.43], [4.38, 4.87, 27.43], [0.72, 2.41, 26.5], [3.17, 1.17, 25.52], [3.17, 3.65, 25.52], [0.72, 4.87, 24.52], [4.37, 2.41, 23.68], [2.0, 2.41, 23.66], [3.14, 4.86, 22.29], [0.69, 3.56, 21.86], [0.68, 1.26, 21.87], [0.22, 4.87, 20.03], [2.4, 2.42, 19.54]], "largest_force_eV_per_A": 0.027}, "notes_on_the_results": {"warnings": ["The joined cell has rearranged, moving an atom of La in LaNi₂ by 1.8 Å, and another search could end elsewhere."]}, "run_times": ["structure search with the learned potential PET-MAD and D3 (48 atoms): 203 s on 16 vCPUs (AMD EPYC).", "r²SCAN+rVV10 relaxation of a slab in our DFT code, 4 runs (21 to 48 atoms): 44 to 151 s each on 16 vCPUs (AMD EPYC, Intel Xeon).", "r²SCAN+rVV10 single point of a slab in our DFT code, 4 runs (21 to 48 atoms): 28 to 110 s each on 16 vCPUs (AMD EPYC).", "r²SCAN+rVV10 relaxation of a slab in our DFT code, 3 runs (21 to 48 atoms): 100 to 384 s each on 16 vCPUs (AMD EPYC, Intel Xeon).", "r²SCAN+rVV10 single point of a slab in our DFT code, 3 runs (21 to 48 atoms): 120 to 283 s each on 16 vCPUs (AMD EPYC, Intel Xeon)."]}